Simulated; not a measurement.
{"formula": "Sr3Pt2Ge2", "space_group": "Immm", "property": "Bader charges", "method": {"name": "r²SCAN, with Bader's analysis of the density", "program": "our DFT code", "known_error": "In our tests on over 100 crystals, our DFT code's and VASP's mean charges of an element differed by 0.01 e in the median, and by about 0.3 e at most, in perchlorates, where our DFT code's match a calculation with all the electrons."}, "notes": ["Sites are numbered by element in the order of the structure's list, and are given only where an element's atoms differ by 0.05 e or more.", "A Bader charge is not an oxidation state: in a salt it's usually smaller, and in an alloy it also counts how the atoms share the space.", "Our own script averages the atoms' charges, and gives any maximum of the density on a bond between two like atoms of a non-metal or metalloid to those atoms.", "Electrons between the atoms, as in an electride, count as an atom's unless the density has a maximum there.", "The values leave out spin–orbit coupling."], "structure": {"cell": {"a": 4.363, "b": 4.67, "c": 18.225}, "sites": [["Sr", "2a", 0, 0, 0], ["Sr", "4j", 0.5, 0, 0.1878], ["Pt", "4j", 0.5, 0, 0.3676], ["Ge", "4i", 0, 0, 0.4305]], "relaxed_in": "r²SCAN", "starting_structure": "a calculated one from the Alexandria database"}, "values": {"mean_charges_e": {"Sr": 1.37, "Pt": -1.65, "Ge": -0.4}, "charges_of_unlike_sites_e": {"Sr1": 1.43, "Sr2": 1.34}, "mean_basin_volumes_Å3": {"Sr": 20.7, "Pt": 37.4, "Ge": 24.4}}, "ground_state": {"method": "r²SCAN", "program": "our DFT code", "energy_above_hull_meV_per_atom": 86, "magnetic_order": "none"}, "run_times": {"this_property": ["Our DFT code, r²SCAN single point with Bader charges (7 atoms, 512 k-points): 28 s on 4 vCPUs (AMD EPYC)."]}}